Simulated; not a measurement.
{"material": "amorphous Al₅₉Si₃₃Sr₈ oxide", "nominal_atomic_percent": {"Al": 22.48, "O": 61.9, "Si": 12.57, "Sr": 3.05}, "how_its_cells_were_made": "The learned potential PET-MAD-S 1.6 cooled 6 melts of about 98 atoms (starting temperature 3800 to 4100 K) at 84 to 91 K/ps, with its pressure corrected to DFT's, to 45% of their starting temperature, and then to 300 K in a few ps. VASP, in r²SCAN+rVV10 without spin, then relaxed each glass's atoms and volume at 0 K. Springs kept the hot anions from pairing. So fast a quench leaves more disorder than a real glass has, and the composition may really crystallise or unmix.", "cell": "Number 4 of 6. One cell's values scatter about the glass's.", "atoms_in_the_cell": {"Al": 22, "O": 60, "Si": 12, "Sr": 3}, "structure": {"method": "A learned potential's quench, last relaxed in r²SCAN+rVV10 by our DFT code.", "cubic_cell_side_angstrom": 10.597, "positions_angstrom": {"Al": [[7.31, 1.47, 1.43], [1.9, 8.76, 5.07], [6.48, 4.26, 0.52], [3.4, 6.36, 1.61], [6.86, 3.26, 3.64], [8.65, 6.56, 2.33], [6.07, 7.56, 6.79], [6.78, 7.76, 3.9], [3.15, 4.49, 7.03], [7.78, 0.14, 4.21], [10.35, 8.68, 0.15], [4.3, 3.82, 3.14], [5.94, 7.5, 0.91], [5.19, 2.4, 6.02], [0.27, 5.71, 1.18], [5.99, 3.92, 8.47], [4.48, 6.28, 9.34], [8.99, 4.01, 10.44], [1.33, 7.46, 9.03], [0.99, 6.61, 3.66], [1.38, 0.64, 1.16], [0.57, 10.13, 7.82]], "O": [[7.44, 1.64, 3.22], [8.18, 6.69, 4.35], [5.62, 1.09, 1.16], [0.9, 9.2, 9.33], [7.67, 8.47, 6.84], [6.91, 7.05, 2.28], [4.41, 4.82, 8.28], [6.79, 9.42, 3.82], [5.95, 3.92, 2.23], [1.42, 4.55, 7.13], [8.88, 5.63, 0.7], [5.42, 7.22, 4.89], [0.65, 6.35, 5.33], [3.5, 2.74, 6.78], [4.23, 7.75, 1.06], [2.36, 3.22, 9.58], [7.87, 3.06, 0.85], [1.1, 1.29, 7.66], [6.38, 8.95, 0.06], [7.85, 0.46, 5.95], [0.33, 4.05, 0.57], [1.24, 1.44, 2.68], [4.21, 5.65, 3.09], [10.17, 5.84, 2.84], [0.68, 8.48, 3.72], [3.03, 7.23, 8.97], [3.47, 5.25, 0.2], [0.49, 7.05, 10.59], [0.43, 9.78, 1.42], [5.89, 5.92, 0.08], [3.63, 2.91, 1.34], [0.18, 6.69, 7.96], [5.0, 8.98, 6.78], [0.61, 1.48, 10.48], [7.11, 10.36, 8.6], [5.2, 3.33, 10.06], [3.82, 5.39, 5.76], [6.98, 5.92, 6.56], [5.25, 0.78, 5.53], [7.96, 4.09, 4.67], [1.91, 1.44, 5.21], [9.38, 5.07, 6.51], [10.02, 3.35, 9.08], [2.71, 7.28, 4.34], [9.4, 10.36, 3.62], [8.17, 0.31, 0.49], [6.37, 2.87, 7.19], [1.22, 9.12, 6.59], [3.4, 0.25, 7.21], [1.77, 6.2, 2.1], [3.09, 0.38, 0.73], [5.7, 7.22, 8.48], [2.67, 3.51, 3.75], [9.48, 10.44, 7.7], [9.36, 8.18, 1.92], [7.46, 4.35, 9.37], [3.31, 9.71, 4.8], [3.8, 1.3, 3.18], [8.85, 8.72, 9.86], [5.33, 3.3, 4.53]], "Si": [[3.63, 3.67, 10.48], [0.33, 5.68, 6.71], [0.75, 2.97, 9.99], [8.0, 10.02, 7.21], [10.19, 9.28, 2.8], [4.31, 10.15, 5.95], [8.11, 5.48, 5.49], [7.64, 9.78, 10.08], [4.12, 1.27, 1.59], [4.03, 6.41, 4.58], [2.41, 1.47, 6.74], [2.34, 1.94, 3.72]], "Sr": [[9.1, 2.43, 7.0], [4.31, 9.43, 9.23], [8.26, 6.65, 8.7]]}}, "density": {"method": "The volume that VASP's r²SCAN+rVV10 gave after the learned potential's quench.", "known_error": "It was 4% from the measured density (root mean square) in 45 oxide glasses and dense films.", "g_per_cm3": 3.01}, "thermal_conductivity": {"method": "Calculated by the harmonic theory of Allen and Feldman, in r²SCAN+rVV10 without spin, by our plane-wave PAW DFT code. That relaxed the cell's atoms again at its volume, to 0.003 eV/Å, and found its force constants by perturbation theory, at 500 eV and Γ. They were interpolated to 4×4×4 wavevectors, with the long-ranged forces of the Born charges. A mode's diffusivity sums its couplings to the others by the heat flux, and we gave that sum's delta function a Gaussian's standard deviation of 1.5 meV, which is four spacings of the lower half of the modes. The modes have Bose–Einstein statistics, and the structure is frozen at every temperature. Anharmonicity, the long free paths of sound waves, any electrons' heat and a film's interfaces are left out.", "known_error": "It usually reads low, and it failed its check on films. For about 55 bulk oxide glasses at room temperature, it gave a median 0.8 of the measured value, and 0.65 to 1.1 for eight in ten. About a quarter of those were measured as diffusivities, which we multiplied by our own heat capacities. For 19 oxide and nitride films the median was 0.8 too, but that range was 0.5 to 1.6, and it predicted the changes between one laboratory's films no better than assuming none. In–Zn and In–Ga–Zn oxides read 0.45 to 0.75, and no oxide of Hf or Zr could be checked. Other temperatures are nearly unchecked, and the cold values can be much lower still, as Si₃N₄'s was at 100 K.", "at_300_k_w_per_m_k": 1.05, "along_x_y_and_z_at_300_k_w_per_m_k": [1.12, 0.924, 1.11], "by_temperature_w_per_m_k": {"100 K": 0.452, "150 K": 0.676, "200 K": 0.841, "250 K": 0.962, "300 K": 1.05, "400 K": 1.17, "500 K": 1.24, "600 K": 1.28}}, "dielectric_response": {"method": "Perturbation theory in r²SCAN+rVV10 by our DFT code, on a shifted 2×2×2 mesh, with the ions' part from the harmonic modes at Γ. One soft mode can dominate that part in a cell.", "known_error": "These weren't themselves checked against measurements. In 356 oxide cells both constants were a median 2% above those of a method in VASP, whose static constant erred by about 25% against measured oxides. That one was 1.6 to 1.8 times too high for five of nine films with much La or Zr, and only 0.4 to 0.6 of the four highest measured constants, those of Nb₂O₅, SrTa₂O₆, LaLuO₃ and a bismuth borate.", "electronic_dielectric_constant": 2.61, "static_dielectric_constant": 7.66, "mean_born_charges_e": {"Al": 2.72, "O": -1.75, "Si": 3.13, "Sr": 2.48}}, "run_times": ["r²SCAN+rVV10 relaxation, perturbation theory with a field and Allen–Feldman sums in our DFT code (97 atoms): 335 s on 16 vCPUs (AMD EPYC)."]}